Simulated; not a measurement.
{"formula": "AgFe(SO4)2", "space_group": "C2/m", "property": "effective masses", "method": {"name": "r²SCAN+U without spin–orbit coupling or phonons, as the bare bands' conductivity masses, averaged over each edge's carriers at 300 K", "program": "The DFT code and BoltzTraP2 26.3.1"}, "notes": ["A carrier's mass is the harmonic mean over directions.", "The distance to the next band is the least at one k-point, among the states within 0.1 eV of the edge.", "The masses are averaged over magnetic domains.", "The moments are held in their order, which a real crystal may have lost at 300 K. Another order, even of nearly the same energy, can halve or double a heavy mass.", "Values are capped at 50 mₑ. A heavier mass is only rough, and the interpolation's noise can make it far too light.", "These masses can depend strongly on the U, and with the same U two codes differed by a quarter in one of our tests. Real carriers in such a crystal may hop as small polarons, which are left out.", "The remaining notes are on the crystal's structure and ground state.", "In our tests on oxides, the gap in r²SCAN with a U missed measured ones by 0.5 eV on average, and was about as often too wide as too narrow.", "r²SCAN+U can choose the wrong magnetic order, or give one to a crystal that really has none."], "caution": "Some of these results are doubtful; see the notes after them.", "structure": {"cell": {"a": 8.086, "b": 5.21, "c": 7.273, "beta": 90.46}, "sites": [["Ag", "2a", 0, 0, 0], ["Fe", "2c", 0, 0, 0.5], ["S", "4i", 0.3564, 0, 0.7182], ["O", "4i", 0.2369, 0, 0.563], ["O", "4i", 0.2809, 0, 0.8975], ["O", "8j", 0.0358, 0.2681, 0.302]], "relaxed_in": "r²SCAN+U (U = 2.5 eV on Fe)", "starting_structure": "a calculated one from the Materials Project"}, "values": {"electron_mass_mₑ": "over 50", "electron_masses_by_direction_mₑ": {"normal to the bc plane": 38, "along b": "over 50", "along c": "over 50"}, "electron_density_of_states_mass_mₑ": 25, "effective_density_of_conduction_states_at_300_K_per_cm3": 3.2e+21, "distance_to_the_next_conduction_band_of_its_spin_eV": 0.05, "hole_mass_mₑ": 7.4, "hole_masses_by_direction_mₑ": {"at 21° from c": 4.8, "along b": 9.4, "at 20° from [101]": 11}, "hole_density_of_states_mass_mₑ": 11, "effective_density_of_valence_states_at_300_K_per_cm3": 9.6e+20, "distance_to_the_next_valence_band_of_its_spin_eV": 0.0}, "ground_state": {"method": "r²SCAN+U", "program": "dft", "energy_above_hull_meV_per_atom": 1, "magnetic_order": "antiferromagnetic"}, "notes_on_the_results": {"notes": ["Electrons: 38.1 mₑ normal to the bc plane, 83 along b and 270 along c, with a harmonic mean of 72. Their density-of-states mass, with all bands and valleys, is 25.4 mₑ. At the edge's own wavevector, the next band of its spin lies 0.09 eV higher. Among the states within 0.1 eV of the edge, that vertical distance falls to about 0.05 eV.", "The gap of these bands, 1.39 eV, is well under HSE06's, 2.59, but HSE06 can overstate the gaps of such compounds, so either may be the nearer.", "The magnetic cell is twice as large as the crystal's primitive cell. That folds the bands, so the next band can be the same one, brought from another wavevector."], "on_the_method": {"known_error": "We have no test on magnets or on bands as narrow as its electrons' and holes', whose masses depend strongly on the functional and the U, and whose real carriers often hop as small polarons."}}, "run_times": {"this_property": ["r²SCAN+U single point with band energies, 6 runs (24 atoms, 144 k-points, spin-polarised): from 23 s (bands at 1 k-point) to 85 s (bands at 320 k-points) on 16 vCPUs (AMD EPYC), summing to 5.2 min.", "BoltzTraP2, band interpolation and Boltzmann transport (24 atoms, 14 bands, 449 irreducible k-points): 10 s on 4 vCPUs (AMD EPYC).", "Together these used 83 vCPU-minutes."]}}